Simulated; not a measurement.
{"formula": "Au2PuBr6", "space_group": "C2/c", "property": "altermagnetism and spin splitting", "method": {"name": "r²SCAN+rVV10", "program": "dft", "known_error": "Its classing of a given order agreed with a second analysis for all 137 antiferromagnets in our tests, so it is as sure as the calculated order and structure."}, "notes": ["These values belong to the calculated collinear order, which may well not be the real one, and another order would have others.", "The values leave out spin–orbit coupling.", "The remaining notes are on the crystal's structure and ground state.", "A partly filled 5f shell has several states in r²SCAN, and a calculation can end in one that is up to 0.1 eV per atom above the lowest, with another gap and another ranking of the magnetic orders.", "The moments on plutonium are the spins alone, without the orbital moment, which opposes the spin and is usually as large or larger. The real moments on plutonium, and their order, may be quite different, or they may vanish. With five 5f electrons plutonium's real moment is about 1 μB at most, and with six it is zero, so a larger spin here doesn't mean a larger real moment.", "r²SCAN puts the filled 5f levels of plutonium too high and the empty ones too low, which can close a gap.", "Without a U, r²SCAN+rVV10 can turn an insulating oxide or halide with moments into a metal.", "r²SCAN+rVV10 can give a metal moments that are too large, or that the real one lacks, and can choose the wrong order."], "caution": "The crystal's structure or ground state is in some doubt; see the notes after the results.", "structure": {"cell": {"a": 13.024, "b": 13.009, "c": 6.766, "beta": 98.58}, "sites": [["Au", "8f", 0.1122, 0.003, 0.3298], ["Pu", "4e", 0, 0.3983, 0.25], ["Br", "8f", 0.1218, 0.4342, 0.6266], ["Br", "8f", 0.1227, 0.1336, 0.589], ["Br", "8f", 0.1276, 0.2641, 0.1159]], "relaxed_in": "r²SCAN+rVV10", "starting_structure": "a calculated one from the Alexandria database"}, "values": {"is_altermagnet": false, "largest_spin_moment_within_a_sphere_μB": 4.12}, "ground_state": {"method": "r²SCAN+rVV10", "program": "dft", "energy_above_hull_meV_per_atom": 72, "magnetic_order": "antiferromagnetic", "kind_of_order_is_decided_in_this_method": false}, "notes_on_the_results": {"notes": ["In the calculated order, spins are parallel out to 6.77 Å, and opposed in half of the Pu–Pu pairs at 7.88 Å and in half at 8.68 Å. The real crystal's pattern can be another.", "It isn't an altermagnet, since a translation takes one spin's atoms to the other's, which makes the two spins' bands the same at every k-point. None of the orders that were searched is one.", "The remaining notes are on the crystal's structure and ground state.", "The crystal's relaxation moved far from the starting structure.", "The magnetic order is undecided, since the lowest states are too close to rank with confidence."]}}